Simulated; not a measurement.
{"formula": "C16H12N2O6Zn", "space_group": "P-1", "property": "spin–orbit splittings at the band edges", "method": {"name": "r²SCAN with spin–orbit coupling", "program": "dft", "known_error": "In our tests on 11 semiconductors with no atom heavier than tellurium, r²SCAN's split-off energies were typically 5% under the measured ones (in Carrier and Wei, arXiv:cond-mat/0403409), while its gaps are usually too narrow, and its spin splittings have had only one test against measurement (Sakano et al., arXiv:1205.3005)."}, "notes": ["The bands, and so the gap, were made self-consistent with spin–orbit coupling, with no atom moved.", "The crystal has an inversion, which with time reversal keeps every level twofold, so no band's spins are split.", "Coordinates of k are in the reciprocal axes of the conventional cell.", "The remaining notes are on the crystal's structure and ground state.", "The gap in r²SCAN+rVV10 is typically 20 to 30% too narrow, by our tests."], "structure": {"cell": {"a": 7.927, "b": 7.726, "c": 13.047, "alpha": 101.8, "beta": 102.77, "gamma": 97.38}, "sites": [["N", "2i", 0.0452, 0.4791, 0.2783], ["N", "2i", 0.2153, 0.2881, 0.153], ["H", "2i", -0.0385, 0.3789, 0.5723], ["H", "2i", 0.0231, 0.1136, 0.8432], ["H", "2i", 0.2546, 0.767, 0.1364], ["H", "2i", 0.264, 0.3201, 0.6356], ["H", "2i", 0.2679, 0.9717, 0.7323], ["H", "2i", 0.32, 0.0706, 0.9316], ["H", "2i", 0.4192, 0.6131, 0.0181], ["H", "2i", 0.4247, 0.4392, 0.8286], ["H", "2i", 0.4322, 0.1783, 0.1328], ["H", "2i", 0.4502, 0.084, 0.7334], ["H", "2i", 0.4295, 0.6615, 0.5755], ["H", "2i", 0.4473, 0.7965, 0.6891], ["Zn", "2i", 0.2819, 0.3841, 0.3213], ["C", "2i", -0.0225, 0.2542, 0.9933], ["C", "2i", 0.0187, 0.0386, 0.4671], ["C", "2i", 0.0379, 0.5853, 0.827], ["C", "2i", 0.0346, 0.4279, 0.6565], ["C", "2i", 0.0642, 0.1315, 0.3878], ["C", "2i", 0.055, 0.3165, 0.1055], ["C", "2i", 0.0765, 0.1646, 0.9298], ["C", "2i", 0.196, 0.7177, 0.0501], ["C", "2i", 0.2091, 0.5593, 0.8715], ["C", "2i", 0.204, 0.3944, 0.6928], ["C", "2i", 0.2864, 0.6308, 0.9847], ["C", "2i", 0.2412, 0.1394, 0.979], ["C", "2i", 0.2917, 0.4611, 0.8002], ["C", "2i", 0.3056, 0.2015, 0.0914], ["C", "2i", 0.426, 0.7497, 0.3957], ["C", "2i", 0.4793, 0.9263, 0.4696], ["O", "2i", 0.035, 0.9083, 0.7053], ["O", "2i", 0.2054, 0.2476, 0.4224], ["O", "2i", 0.3798, 0.6204, 0.4364], ["O", "2i", 0.3959, 0.9818, 0.7561], ["O", "2i", 0.4264, 0.7335, 0.2987], ["O", "2i", 0.4738, 0.6795, 0.6543]], "relaxed_in": "r²SCAN+rVV10", "starting_structure": "a measured one from the Crystallography Open Database"}, "values": {"r²SCAN_gap_without_the_coupling_eV": 2.92, "r²SCAN_gap_with_the_coupling_eV": 2.92, "valence_top_at": "zone-boundary point k = (0, 0, 0.5)", "conduction_bottom_at": "Γ", "valence_spin_splitting_meV": 0, "valence_spin_splitting_coefficient_α_eV_Å": 0, "conduction_spin_splitting_meV": 0, "conduction_spin_splitting_coefficient_α_eV_Å": 0}, "ground_state": {"method": "r²SCAN+rVV10", "program": "dft", "energy_above_hull_meV_per_atom": 225, "magnetic_order": "none"}, "notes_on_the_results": {"notes": ["Without the coupling, neither edge is a threefold level that lies clear of the other bands, so no split-off energy is given."]}, "run_times": {"this_property": ["r²SCAN single point, 2 runs (74 atoms): 13 s (18 k-points) and 27 s (64 k-points) on 16 vCPUs (AMD EPYC).", "r²SCAN single point with band energies, 3 runs (74 atoms, 18 k-points): from 18 s (bands at 15 k-points) to 45 s (bands at 94 k-points) on 16 vCPUs (AMD EPYC), summing to 88 s.", "r²SCAN+SOC single point with band energies (74 atoms, 18 k-points, with a search for the band edges over many further k-points): 53 s on 16 vCPUs (AMD EPYC).", "Together these used 48 vCPU-minutes."]}}